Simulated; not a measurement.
{"formula": "BaCaMgSe3", "space_group": "Cmcm", "property": "refractive index and optical absorption", "method": {"name": "r²SCAN+rVV10 by independent particles, moved to HSE06's gap, without excitons, local fields, phonons or spin–orbit coupling", "program": "dft", "known_error": "In our tests on 54 crystals with direct gaps over 1.2 eV, it missed the refractive index measured below the gap by 3% on average, while Abbe numbers were about a quarter too high, and absorption near the edge was often only half the measured."}, "notes": ["The onsets share the error of HSE06's gap. In our tests on 150 semiconductors to which it gave 1 to 4 eV, HSE06 missed the measured gap by 0.3 eV on average, and was up to about 1 eV too narrow in ionic ones.", "Coordinates of k are in the reciprocal axes of the conventional cell.", "The remaining notes are on the crystal's structure and ground state.", "The gap in r²SCAN+rVV10 is typically 20 to 30% too narrow, by our tests."], "structure": {"cell": {"a": 4.317, "b": 14.26, "c": 10.95}, "sites": [["Ba", "4c", 0, 0.2504, 0.25], ["Ca", "4a", 0, 0, 0], ["Mg", "4c", 0, 0.5292, 0.25], ["Se", "4c", 0, 0.927, 0.25], ["Se", "8f", 0, 0.3648, 0.5659]], "relaxed_in": "r²SCAN+rVV10", "starting_structure": "a calculated one from the Open Quantum Materials Database"}, "values": {"refractive_index_at_long_wavelengths": 2.24, "electronic_permittivity": 5.01, "refractive_index_at_589_nm": 2.35, "refractive_index_at_589_nm_by_polarisation": {"along a": 2.35, "along b": 2.34, "along c": 2.35}, "birefringence_at_long_wavelengths": 0.012, "birefringence_at_589_nm": 0.012, "abbe_number": 15, "onset_of_direct_absorption_at_1_per_μm_eV": 3.34, "onset_above_band_gap_eV": 0.52, "onset_of_direct_absorption_at_10_per_μm_eV": 4.6, "direct_absorption_at_589_nm_per_μm": 0, "efficiency_of_an_ideal_solar_cell_0.5_μm_thick_by_direct_absorption_percent": 2.6}, "ground_state": {"method": "r²SCAN+rVV10", "program": "dft", "energy_above_hull_meV_per_atom": 49, "magnetic_order": "none"}, "notes_on_the_results": {"notes": ["Every transition is moved up by 0.46 eV, which makes the least direct gap 2.93 eV, as in HSE06. The band gap in HSE06 is 2.82 eV, and without phonons nothing is absorbed between the two.", "The transition across r²SCAN+rVV10's least direct gap, at the zone-boundary point k = (0, 1, 0), is weak: its Kane energy 2|p|²/m is 0.47 eV, as a mean over polarisations (0.00 along a, 0.00 along b and 1.4 along c). The first transition at that point whose mean Kane energy is 1 eV or more lies 0.93 eV higher.", "Direct absorption that is under 1 per μm, but can still matter in a thick piece, begins at the least direct gap of 2.93 eV.", "Some polarisation reaches 1 per μm at 3.00 eV, and at 3.60 eV all of them do, a spread of 0.61 eV. By axis, it is first reached at 3.31 eV along a, 3.60 eV along b and 3.00 eV along c.", "Up to 10 eV, the mean ε₂, smoothed, has a peak of 9.4 at 6.3 eV.", "Sunlight (AM1.5G) offers 2.9 mA/cm² above the band gap of 2.82 eV, of which a film 500 nm thick on a mirror, with no reflection at its front, absorbs 1.1 by direct transitions. With only the radiative loss of a perfect absorber with that gap, a film's efficiency would be 2.6%.", "Spin–orbit coupling, which is left out, narrows the band gap by 0.11 eV, but hardly changes the least direct one."]}, "run_times": {"this_property": ["HSE06 single point (12 atoms, 48 k-points): 29 s on 16 vCPUs (AMD EPYC).", "r²SCAN+rVV10 single point with independent-particle optics, 2 runs (12 atoms, 81 k-points): 36 s (1 k-point for the optics, 43 empty bands) and 12 min (81 empty bands) on 4 vCPUs (AMD EPYC).", "Together these used 57 vCPU-minutes."]}}